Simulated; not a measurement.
{"formula": "La2IrSi", "space_group": "Amm2", "property": "plasma frequency and Fermi velocity", "method": {"name": "r²SCAN", "program": "The DFT code and BoltzTraP2 26.3.1", "known_error": "In our tests on 28 metals, its plasma frequencies missed the measured ones by 13% in the median and were mostly too high, most of all in the magnets Fe and FeSn, at 1.7 and 2.6 times the measured."}, "notes": ["BoltzTraP2 interpolated the bands from 808 irreducible k-points. The sums over the Fermi surface are at 300 K, without spin–orbit coupling. The plasma frequency is Drude's, unscreened. All electrons are taken to have one mean free path λ, which isn't calculated. Correlations that make electrons heavier are left out."], "values": {"plasma_frequency_eV": 3.01, "rms_fermi_velocity_1e5_m_per_s": 3.2, "resistivity_times_mean_free_path_1e-16_ohm_m2": 19.2, "lowest_plasma_frequency_eV": 1.69, "highest_plasma_frequency_eV": 3.51, "resistivity_times_mean_free_path_along_best_axis_1e-16_ohm_m2": 14.3, "resistivity_times_mean_free_path_along_worst_axis_1e-16_ohm_m2": 55.9}, "structure": {"cell": {"a": 4.295, "b": 4.477, "c": 10.521}, "sites": [["La", "2a", 0, 0, 0], ["La", "2b", 0.5, 0, 0.2864], ["Ir", "2a", 0, 0, 0.7077], ["Si", "2b", 0.5, 0, 0.5885]], "relaxed_in": "r²SCAN", "starting_structure": "a calculated one from the Alexandria database"}, "ground_state": {"method": "r²SCAN", "program": "dft", "energy_above_hull_meV_per_atom": 66, "magnetic_order": "none"}, "notes_on_the_results": {"notes": ["The plasma frequency is 3.51 eV along b, 3.45 along a and 1.69 along c, with a root mean square of 3.01. On their own k-mesh, these sums have 0.85 states per eV and atom at the Fermi level.", "The resistivity times λ is 14.3 × 10⁻¹⁶ Ω m² along b, 14.6 along a and 55.9 along c, with a harmonic mean of 19.2."]}, "run_times": {"this_property": ["r²SCAN single point with band energies, 4 runs (4 atoms, 480 k-points): from 30 s (bands at 150 k-points) to 55 s (bands at 320 k-points) on 4 vCPUs (Intel Xeon), summing to 2.8 min.", "r²SCAN single point with band energies (4 atoms, 480 k-points, bands at 808 k-points): 8 s on 16 vCPUs (AMD EPYC).", "BoltzTraP2, band interpolation and Boltzmann transport, 3 runs (4 atoms, 4 bands): from 3 s (150 irreducible k-points) to 5 s (808 irreducible k-points) on 4 vCPUs (Intel Xeon), summing to 11 s.", "Together these used 14 vCPU-minutes."]}}